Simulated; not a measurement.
{"formula": "K3MnH5", "space_group": "I4/mcm", "property": "infrared spectrum", "method": {"name": "r²SCAN, from the harmonic vibrations at Γ and the Born charges, with those charges from Berry phases, and with the electronic permittivity in HSE06", "program": "dft", "known_error": "In our tests of r²SCAN on 200 measured infrared and Raman lines of 41 crystals, half of the frequencies were within 1.6% and nine in ten within 7%, soft ones worst, but no intensity was compared with a measurement; none of those tests was on a magnet."}, "notes": ["In our tests HSE06's electronic permittivity was 5% below the measured one in MnO, and 7 to 25% below PBEsol+U's in four oxides.", "By symmetry, the optical modes are 3A1g + 2B1g + 4B2g + 6Eg, seen in Raman spectra alone; 5A2u + 8Eu, seen in infrared spectra alone; and 2A1u + 3A2g + 3B1u + B2u, seen in neither.", "Only a few kinds of bond are examined in naming a mode's motion, so it may also stretch others.", "The lines are at their harmonic, transverse frequencies. Stability away from Γ wasn't calculated. Intensities are areas, averaged over directions and for a mole of the formula as it's written. A relative one has the largest as 100, and is null where symmetry forbids the line. Brackets give the direction of the field that is absorbed. Only the main shares of the kinetic energy are given.", "The remaining notes are on the crystal's structure and ground state.", "r²SCAN can choose the wrong magnetic order, or give one to a crystal that really has none."], "caution": "The crystal's structure or ground state is in some doubt; see the notes after the results.", "structure": {"cell": {"a": 7.532, "c": 11.615}, "sites": [["K", "4a", 0, 0, 0.25], ["K", "8h", 0.182, 0.682, 0], ["Mn", "4b", 0, 0.5, 0.25], ["H", "4c", 0, 0, 0], ["H", "16l", 0.1297, 0.6297, 0.3434]], "relaxed_in": "r²SCAN", "starting_structure": "a calculated one from the Materials Project"}, "values": {"infrared_active_lines": 13, "strongest_line_cm-1": 458, "its_intensity_km_per_mol": 2680, "total_intensity_km_per_mol": 9867, "highest_polar_longitudinal_frequency_cm-1": 1459, "lines": [{"frequency_cm-1": 63, "symmetry": "Eg", "relative_intensity": null, "raman_active": true, "kinetic_energy": "K 80%, Mn 18%"}, {"frequency_cm-1": 74, "symmetry": "Eg", "relative_intensity": null, "raman_active": true, "kinetic_energy": "K 53%, Mn 45%"}, {"frequency_cm-1": 77, "symmetry": "A2g", "relative_intensity": null, "raman_active": false, "kinetic_energy": "K 99%"}, {"frequency_cm-1": 79, "symmetry": "Eu (⊥ c)", "relative_intensity": 2, "raman_active": false, "kinetic_energy": "K 95%"}, {"frequency_cm-1": 93, "symmetry": "B1g", "relative_intensity": null, "raman_active": true, "kinetic_energy": "K 100%"}, {"frequency_cm-1": 105, "symmetry": "B1u", "relative_intensity": null, "raman_active": false, "kinetic_energy": "K 100%"}, {"frequency_cm-1": 106, "symmetry": "A1g", "relative_intensity": null, "raman_active": true, "kinetic_energy": "K 100%"}, {"frequency_cm-1": 107, "symmetry": "B2g", "relative_intensity": null, "raman_active": true, "kinetic_energy": "Mn 63%, K 35%", "motion": "shifts MnH₄ groups"}, {"frequency_cm-1": 107, "symmetry": "A2u (∥ c)", "relative_intensity": 1, "raman_active": false, "kinetic_energy": "K 74%, Mn 25%"}, {"frequency_cm-1": 108, "symmetry": "Eu (⊥ c)", "relative_intensity": 3, "raman_active": false, "kinetic_energy": "K 50%, Mn 47%"}, {"frequency_cm-1": 127, "symmetry": "A2g", "relative_intensity": null, "raman_active": false, "kinetic_energy": "K 92%"}, {"frequency_cm-1": 129, "symmetry": "Eg", "relative_intensity": null, "raman_active": true, "kinetic_energy": "K 65%, Mn 32%"}, {"frequency_cm-1": 133, "symmetry": "Eu (⊥ c)", "relative_intensity": 3, "raman_active": false, "kinetic_energy": "K 86%"}, {"frequency_cm-1": 147, "symmetry": "A2u (∥ c)", "relative_intensity": 3, "raman_active": false, "kinetic_energy": "K 59%, Mn 38%"}, {"frequency_cm-1": 157, "symmetry": "B2g", "relative_intensity": null, "raman_active": true, "kinetic_energy": "K 65%, Mn 33%"}, {"frequency_cm-1": 217, "symmetry": "Eu (⊥ c)", "relative_intensity": 0, "raman_active": false, "kinetic_energy": "H 98%", "motion": "turns MnH₄ groups"}, {"frequency_cm-1": 240, "symmetry": "B2u", "relative_intensity": null, "raman_active": false, "kinetic_energy": "H 100%", "motion": "turns MnH₄ groups"}, {"frequency_cm-1": 292, "symmetry": "A2g", "relative_intensity": null, "raman_active": false, "kinetic_energy": "H 91%", "motion": "turns MnH₄ groups"}, {"frequency_cm-1": 308, "symmetry": "Eg", "relative_intensity": null, "raman_active": true, "kinetic_energy": "H 99%", "motion": "turns MnH₄ groups"}, {"frequency_cm-1": 440, "symmetry": "A1u", "relative_intensity": null, "raman_active": false, "kinetic_energy": "H 100%"}, {"frequency_cm-1": 458, "symmetry": "Eu (⊥ c)", "relative_intensity": 100, "raman_active": false, "kinetic_energy": "H 96%", "motion": "bends MnH₄ groups"}, {"frequency_cm-1": 470, "symmetry": "A2u (∥ c)", "relative_intensity": 74, "raman_active": false, "kinetic_energy": "H 96%", "motion": "bends MnH₄ groups"}, {"frequency_cm-1": 510, "symmetry": "B1g", "relative_intensity": null, "raman_active": true, "kinetic_energy": "H 100%", "motion": "bends MnH₄ groups"}, {"frequency_cm-1": 512, "symmetry": "A2u (∥ c)", "relative_intensity": 2, "raman_active": false, "kinetic_energy": "H 98%"}, {"frequency_cm-1": 513, "symmetry": "Eg", "relative_intensity": null, "raman_active": true, "kinetic_energy": "H 97%", "motion": "bends MnH₄ groups"}, {"frequency_cm-1": 542, "symmetry": "B1u", "relative_intensity": null, "raman_active": false, "kinetic_energy": "H 100%", "motion": "bends MnH₄ groups"}, {"frequency_cm-1": 588, "symmetry": "B2g", "relative_intensity": null, "raman_active": true, "kinetic_energy": "H 98%", "motion": "bends MnH₄ groups"}, {"frequency_cm-1": 634, "symmetry": "A1g", "relative_intensity": null, "raman_active": true, "kinetic_energy": "H 100%", "motion": "bends MnH₄ groups"}, {"frequency_cm-1": 642, "symmetry": "Eu (⊥ c)", "relative_intensity": 45, "raman_active": false, "kinetic_energy": "H 100%"}, {"frequency_cm-1": 644, "symmetry": "A1u", "relative_intensity": null, "raman_active": false, "kinetic_energy": "H 100%"}, {"frequency_cm-1": 698, "symmetry": "Eu (⊥ c)", "relative_intensity": 0, "raman_active": false, "kinetic_energy": "H 100%"}, {"frequency_cm-1": 1395, "symmetry": "Eg", "relative_intensity": null, "raman_active": true, "kinetic_energy": "H 98%", "motion": "stretches Mn–H antisymmetrically"}, {"frequency_cm-1": 1399, "symmetry": "A2u (∥ c)", "relative_intensity": 53, "raman_active": false, "kinetic_energy": "H 98%", "motion": "stretches Mn–H antisymmetrically"}, {"frequency_cm-1": 1402, "symmetry": "B2g", "relative_intensity": null, "raman_active": true, "kinetic_energy": "H 98%", "motion": "stretches Mn–H antisymmetrically"}, {"frequency_cm-1": 1403, "symmetry": "Eu (⊥ c)", "relative_intensity": 80, "raman_active": false, "kinetic_energy": "H 99%", "motion": "stretches Mn–H antisymmetrically"}, {"frequency_cm-1": 1422, "symmetry": "A1g", "relative_intensity": null, "raman_active": true, "kinetic_energy": "H 100%", "motion": "stretches Mn–H symmetrically"}, {"frequency_cm-1": 1434, "symmetry": "B1u", "relative_intensity": null, "raman_active": false, "kinetic_energy": "H 100%", "motion": "stretches Mn–H symmetrically"}]}, "ground_state": {"method": "r²SCAN", "program": "dft", "energy_above_hull_meV_per_atom": 0, "magnetic_order": "antiferromagnetic"}, "notes_on_the_results": {"notes": ["The Born charges, as means over directions and each element's atoms, are 1.03 for K, 0.81 for Mn and −0.78 for H.", "The remaining notes are on the crystal's structure and ground state.", "Without a U, the gap in r²SCAN of a compound with moments on an open d shell can be several times too narrow."]}, "run_times": {"this_property": ["r²SCAN finite-difference Γ-point phonons with their ground state (18 atoms, 3×3×3 k-mesh, spin-polarised): 2.2 min on 16 vCPUs (AMD EPYC).", "r²SCAN single point with Berry-phase polarisation, 9 runs (18 atoms, 3×3×3 k-mesh, spin-polarised): 14 to 21 s each on 4 vCPUs, summing to 2.8 min.", "r²SCAN single point with Berry-phase polarisation, 5 runs (18 atoms, 3×3×3 k-mesh, spin-polarised): 8 to 11 s each on 16 vCPUs (AMD EPYC), summing to 50 s.", "HSE06 single point (18 atoms, 2×2×2 k-mesh, spin-polarised): 14 s on 16 vCPUs (AMD EPYC).", "HSE06 DFPT permittivity and Born charges with their ground state (18 atoms, 2×2×2 k-mesh, further k-points of its own for the field's response, spin-polarised): 1.8 min on 16 vCPUs (AMD EPYC).", "Together these used 92 vCPU-minutes."]}}